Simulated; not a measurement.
{"formula": "LaRh2O6", "space_group": "P-31m", "property": "lattice thermal conductivity", "of": {"temperature_K": 600}, "method": {"name": "the phonons' Boltzmann equation with three-phonon, four-phonon and isotope scattering but none by spins, and wave-like tunnelling between branches, on forces from r²SCAN", "program": "The DFT code, phono3py 4.13 and FourPhonon 1.3, with our own scripts for the force constants", "known_error": "In our test of r²SCAN near 300 K on 44 crystals that are bonded in three dimensions, it lay typically 13% above single crystals' measured values and 50% above polycrystals', and one in ten was off by a factor of 2. None of those was a metal or a magnet, or held hydrogen."}, "notes": ["The crystal is taken as perfectly ordered, and any mixing of its elements on one kind of site, as in a solid solution, would usually lower the conductivity, and greatly if their masses differ widely.", "The conductivity is a mean over directions, for the perfect lattice as it is at 0 K, whether or not that survives to this temperature.", "The force constants were fitted to the forces in 52 randomly displaced supercells, without the long-range forces of Born charges, for which the crystal's gap in r²SCAN is too narrow.", "The forces are those of the antiferromagnetic state that was calculated, at 0 K. Heat that the spins carry is left out, and so is their scattering of phonons. That scattering would lower the lattice's part, above all where the spins are disordered. In our test at 300 K, MnF₂, MnO and MnTe, and NiO and Fe₂O₃ with a U, came out at 0.7 to 1.4 times their measured conductivities, but Cr₂O₃ at 3.4 times.", "The strongest bonds set the cubic forces' share, which says little of a loosely held atom.", "The carriers' medians are weighted by the heat that each mode carries, and that of the free path needn't be the product of the other two. These medians follow whichever modes still carry the heat, so more scattering can raise them.", "Branches are counted from the lowest at each wavevector.", "The phonons' mesh has 1,331 wavevectors, and a listed mode's share of the heat is that of all its equivalent wavevectors together. The modes nearest Γ also stand for the longer waves that the mesh misses, so their shares, and those of the lowest frequencies, depend on the mesh.", "Tunnelling between branches is in the conductivity, and is left out of the shares of the heat and of the medians.", "The heat capacity and the diffusivity too are the vibrations' alone.", "Wavevectors q are in the reciprocal axes of the conventional cell.", "The remaining notes are on the crystal's structure and ground state.", "r²SCAN can choose the wrong magnetic order, or give one to a crystal that really has none."], "caution": "The crystal's structure or ground state is in some doubt; see the notes after the results.", "structure": {"cell": {"a": 5.188, "c": 5.146}, "sites": [["La", "1a", 0, 0, 0], ["Rh", "2d", "1/3", "2/3", 0.5], ["O", "6k", 0.3691, 0, 0.2916]], "relaxed_in": "r²SCAN", "starting_structure": "a calculated one from the Alexandria database"}, "values": {"conductivity_W_per_m_K": 3.0, "conductivity_by_axis_W_per_m_K": {"a": 3.4, "b": 3.4, "c": 2.2}, "isotopically_pure_conductivity_W_per_m_K": 3.0, "conductivity_in_100_nm_grains_W_per_m_K": 2.7, "conductivity_by_axis_within_one_100_nm_grain_W_per_m_K": {"a": 3.1, "b": 3.1, "c": 1.9}, "frequency_below_which_heat_is_carried_in_100_nm_grains_cm-1": {"50%": 84, "90%": 297}, "percent_of_heat_by_the_lowest_three_branches_in_100_nm_grains": 55, "lattice_thermal_diffusivity_mm2_per_s": 1.0, "isochoric_heat_capacity_MJ_per_m3_K": 2.9, "heat_carriers": {"median_free_path_nm": 4.8, "median_speed_km_per_s": 2.6, "median_lifetime_ps": 2.3, "percent_of_heat_capacity_that_carries_half_the_heat": 4.6}, "frequency_below_which_heat_is_carried_cm-1": {"50%": 77, "90%": 289}, "percent_of_heat_by_frequency_cm-1": {"0 to 50": 23, "50 to 100": 36, "100 to 150": 11, "150 to 200": 10, "200 to 250": 5, "250 to 300": 6, "300 to 350": 3, "350 to 400": 1, "400 to 450": 1, "over 450": 4}, "percent_of_heat_by_branch": {"1": 20, "2": 23, "3": 16, "4": 2, "5": 2, "6": 10, "7 to 27": 28}, "modes_that_carry_the_most_heat": [{"branch": 3, "at": "q = (1/11, 0, 0)", "equivalent_wavevectors": 6, "frequency_cm-1": 42, "speed_km_per_s": 5.9, "lifetime_ps": 9.3, "percent_of_heat": 3.5}, {"branch": 2, "at": "q = (1/11, 0, 1/11)", "equivalent_wavevectors": 12, "frequency_cm-1": 25, "speed_km_per_s": 3.1, "lifetime_ps": 13, "percent_of_heat": 2.3}, {"branch": 3, "at": "q = (1/11, 0, 1/11)", "equivalent_wavevectors": 12, "frequency_cm-1": 51, "speed_km_per_s": 5.4, "lifetime_ps": 4.3, "percent_of_heat": 2.3}, {"branch": 1, "at": "q = (1/11, 0, 1/11)", "equivalent_wavevectors": 12, "frequency_cm-1": 22, "speed_km_per_s": 2.8, "lifetime_ps": 12, "percent_of_heat": 1.8}, {"branch": 3, "at": "q = (0, 0, 1/11)", "equivalent_wavevectors": 2, "frequency_cm-1": 30, "speed_km_per_s": 4.9, "lifetime_ps": 16, "percent_of_heat": 1.3}, {"branch": 3, "at": "q = (1/11, 0, 2/11)", "equivalent_wavevectors": 12, "frequency_cm-1": 69, "speed_km_per_s": 4.4, "lifetime_ps": 4.3, "percent_of_heat": 1.2}, {"branch": 1, "at": "q = (1/11, 1/11, 0)", "equivalent_wavevectors": 6, "frequency_cm-1": 32, "speed_km_per_s": 2.9, "lifetime_ps": 17, "percent_of_heat": 1.2}, {"branch": 1, "at": "q = (1/11, 0, 0)", "equivalent_wavevectors": 6, "frequency_cm-1": 16, "speed_km_per_s": 2.1, "lifetime_ps": 20, "percent_of_heat": 1.0}], "heat_capacity_weighted_anharmonic_linewidth_percent_of_frequency": 3.2, "cubic_forces_at_classical_thermal_displacements_percent_of_harmonic": 22, "four_phonon_percent_of_heat_carrying_phonons_scattering": 13, "tunnelling_percent_of_conductivity": 12}, "ground_state": {"method": "r²SCAN", "program": "dft", "energy_above_hull_meV_per_atom": 62, "magnetic_order": "antiferromagnetic"}, "notes_on_the_results": {"notes": ["The conductivity would be 14% higher without four-phonon scattering, and unchanged in the relaxation-time approximation.", "Our own correction for the longest sound waves, which phono3py's mesh samples poorly, gives 5% of the conductivity.", "The grains' walls are taken to scatter every phonon. The conductivity in grains includes 0.35 W/(m K) of tunnelling, which was calculated again with the walls' scattering added to the modes' widths. The values by axis within one grain include tunnelling.", "Tunnelling isn't calculated again for the mean values without four-phonon scattering and with one isotope of each element, but is held at 0.35 W/(m K).", "By the fitted force constants, the lowest optical mode at Γ is 87 cm⁻¹, moving the atoms mostly along c, with 55% of its kinetic energy on La and 37% on O; and the lowest mode of the waves that double the cell, at L, is 36 cm⁻¹, moving the atoms mostly perpendicular to c, with 50% of its kinetic energy on La, 31% on Rh and 18% on O. Under 40 cm⁻¹ the fit can be off by tens of cm⁻¹, and can hide a weak instability. A mode can be low because its atoms are heavy, so these shares needn't show which atom is held most loosely. But a separate calculation by frozen waves gave 69 cm⁻¹ for the lowest optical mode at Γ. So at least one of the two calculations is off there, and the conductivity may be too.", "A separate calculation of its harmonic spectrum, by frozen waves, found no imaginary mode at its own wavevectors.", "The remaining notes are on the crystal's structure and ground state.", "Without a U, the gap in r²SCAN of a compound with moments on an open d shell can be several times too narrow.", "The ground state leaves out spin–orbit coupling, which is strong on Rh, and can change or remove the moments, and with them the order and any gap."]}, "run_times": {"this_property": ["Drawing of randomly displaced supercells: 1 s on 4 vCPUs (AMD EPYC).", "r²SCAN single point, 56 runs (spin-polarised): from 37 s (54 atoms, 3×3×3 k-mesh) to 2.5 min (90 atoms, 36 k-points) on 16 vCPUs (AMD EPYC), summing to 78 min.", "phono3py and FourPhonon, phonon Boltzmann transport with three-phonon scattering and randomly sampled four-phonon processes, after a fit of force constants to given forces (9 atoms, 1,331 three-phonon q-points): 4.4 min on 16 vCPUs (Intel Xeon).", "Together these used 22 vCPU-hours."]}}